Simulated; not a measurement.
{"formula": "Ag2CdGeS4", "space_group": "Pmn2_1", "property": "pair of antisites", "of": {"defect": "Ag and Cd on each other's sites", "charge": 0}, "method": {"name": "r²SCAN supercell, relaxed in a fixed cell", "program": "dft", "known_error": "It wasn't checked against measurement; in seven tests a larger cell changed it by up to 0.34 eV, and may change it by more where the two atoms aren't neighbours or leave their sites."}, "notes": ["Two nearby atoms of unlike elements, from among Ag, Cd and Ge, were exchanged in a supercell of 64 atoms that repeats every 12.5 Å, and all atoms were relaxed in the fixed cell.", "Only the neutral defect was calculated, though in a crystal with a gap a charged one may cost less.", "The remaining notes are on the crystal's structure and ground state.", "r²SCAN puts Cu's and Ag's filled d levels too high, so such a compound's gap is typically 0.6 to 1.1 eV too narrow, and can close."], "structure": {"cell": {"a": 7.79, "b": 7.096, "c": 6.656}, "sites": [["Ag", "4b", 0.242, 0.1725, 0], ["Cd", "2a", 0, 0.3583, 0.4812], ["Ge", "2a", 0, 0.6734, 0.9847], ["S", "2a", 0, 0.3809, 0.8657], ["S", "2a", 0, 0.68, 0.319], ["S", "4b", 0.2317, 0.8308, 0.8778]], "relaxed_in": "r²SCAN", "starting_structure": "a calculated one from the Materials Project"}, "values": {"energy_to_exchange_two_nearby_atoms_eV": 0.2}, "ground_state": {"method": "r²SCAN", "program": "dft", "energy_above_hull_meV_per_atom": 0, "magnetic_order": "none"}, "notes_on_the_results": {"notes": ["The cheapest pair is Ag–Cd (3.89 Å), whose exchange takes 0.20 eV.", "The mean distance to the atoms that were nearest to each site goes from 2.55 to 2.56 Å with Cd on Ag's site (4 S) and from 2.56 to 2.55 Å with Ag on Cd's site (4 S).", "The crystal's gap in r²SCAN is 1.08 eV, and the swap leaves no level deep in it, and no free electrons or holes.", "A learned potential (PET-OMat) gave DFT its first guesses, and found no other low minimum by pushing the atoms around this pair, leaving aside any in which it goes back. Also relaxed: Ag–Cd (4.15 Å), 0.02 eV higher; Ag–Cd (3.94 Å), 0.03 eV higher; Ag–Cd (4.27 Å), 0.05 eV higher. Further pairs were relaxed only with that potential, which puts Cd–Ge (3.90 Å), Cd–Ge (4.03 Å), Cd–Ge (3.99 Å) and 4 more higher, though it can misrank them."]}, "run_times": {"this_property": ["The learned potential PET-OMat, relaxations of a supercell with an antisite pair (64 atoms, 11 defect positions): 55 s on 16 vCPUs (AMD EPYC).", "r²SCAN relaxation in a fixed cell, 5 runs (64 atoms, 4 k-points): from 27 s (4 steps) to 30 s (5 steps) on 16 vCPUs (AMD EPYC), summing to 2.4 min.", "r²SCAN single point, 12 runs (64 atoms): from 33 s (4 k-points, spin-polarised) to 67 s (16 k-points) on 16 vCPUs (AMD EPYC), summing to 8.5 min.", "r²SCAN single point, 2 runs (16 atoms): 12 s (16 k-points) and 25 s (64 k-points) on 4 vCPUs (AMD EPYC).", "Together these used 3.2 vCPU-hours.", "Its runs, timed or not, include those on the perfect crystal."]}}